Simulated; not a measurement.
{"reaction": "SnHI3 → SnI3 + H", "what": "Loss of H from hydridotriiodotin as a radical, in the gas", "about": "Each species is calculated as one uncharged molecule in vacuum, in its lowest form found, whatever its form in a real solid, liquid or vapour. Molecules are chosen to fill series, and some have never been made.", "series": ["Loss of H from MHI3 as a radical, in the gas", "Loss of H from SnHZ3 as a radical, in the gas", "Loss of H from SnHₙI₄₋ₙ as a radical, in the gas"], "method": {"program": "The DFT code, in Gaussian basis sets, with all electrons and scalar relativity (X2C).", "structures": "Shapes, conformers and spins were searched with the learned potential OrbMol-v2. The lowest few of each spin were then relaxed in PBE0-D3(BJ), which also gave the harmonic vibrations. That used x2c-TZVPPall on C and H, and the energies' basis on other atoms.", "energies": "Single points on those structures, each with a search for lower electronic states, in x2c-TZVPPall (quadruple zeta from K on) with added diffuse functions, and with no counterpoise correction. Open shells are unrestricted, and so is a singlet where that lowers it. Each species has the spin that is lowest in ωB97M-V, which is the main method. ωB97M(2) is a double hybrid.", "CCSD(T)": "On restricted Hartree–Fock orbitals, in x2c-TZVPPall, plus MP2's change on going to x2c-QZVPPall with added diffuse functions. Hf to Hg instead have cc-pwCVTZ-PP and cc-pwCVQZ-PP, with core potentials. The valence is correlated, with any shells just under it, and the rest is frozen. It isn't extrapolated to a complete basis.", "thermal_terms": "An ideal gas at 1 bar, of rigid rotors with PBE0-D3(BJ)'s unscaled harmonic vibrations. The entropy of modes under about 100 cm⁻¹ is damped by Grimme's formula. Only one conformer counts, so entropies and free energies of floppy molecules are rough. All the methods share these terms, and the spin–orbit shift.", "charges_and_bond_orders": "Intrinsic charges and spin populations come from the DFT code's own form of intrinsic atomic orbitals, and bond orders are Wiberg–Mayer indices in similar orbitals.", "spin_orbit_coupling": "Its shift is that of self-consistent two-component PBE0, in a triple-zeta basis with spin–orbit core potentials on heavy atoms. A light degenerate radical has its first-order lowering instead, and a free F, Cl or Br atom has its hydride's shift plus that lowering (an atom's from the DFT code's built-in PBE atom)."}, "check_against_measurements": "On 36 measured main-group bond enthalpies (nearly all to H, halogens or alkyls, and none of them to Ga or In), ωB97M-V is off by a mean of 10 kJ/mol (3.1%), and passes the marks that were set beforehand. Its changes between like molecules are 18% off, and 40 of the 40 clear ones have the right sign. The other methods' mean errors are PBE0-D3(BJ) 4.7% on 39, r²SCAN-D4 5.4% on 39, ωB97M(2) 3.3%, CCSD(T) 3.3% on 38. Cases that the two ωB97M functionals were probably fitted to don't count for those.", "check_of_the_search": "Of 139 random reactions that were searched again, with 2.5 times the effort and other random starts, 0 of 263 species and 2 of 32 saddles came out over 4 kJ/mol lower. The largest fall in a barrier was 41 kJ/mol (13%). The reaction enthalpies moved by a mean of 0.1 kJ/mol (0.04%). That leaves out 1 whose repeat hadn't ended.", "products_less_reactants": {"enthalpy_at_298_K_kJ_per_mol": {"ωB97M-V": 267.2, "PBE0-D3(BJ)": 249.4, "r²SCAN-D4": 246.9, "ωB97M(2)": 270.7, "CCSD(T)": 268.3}, "agreement": "The 5 values agree on its sign. They span 24 kJ/mol, or 9% of ωB97M-V's.", "its_parts_kJ_per_mol": {"ωB97M-V electronic energy": 284.4, "spin–orbit shift": -4.1, "PBE0-D3(BJ) zero-point energy": -18.5, "heating to 298 K": 5.5}, "PBE0-D3(BJ)_entropy_at_298_K_J_per_mol_K": 119, "ωB97M-V_Gibbs_energy_at_1_bar_kJ_per_mol": {"298 K": 232, "500 K": 207, "700 K": 183}, "D3(BJ)_dispersion's_part_of_PBE0's_value_kJ_per_mol": 2.1}, "the_broken_bond_in_PBE0-D3(BJ)": {"ligand": "H", "distances_Å": {"Sn–H": 1.703}, "bond_order": 0.86, "relaxed_force_constant_N_per_m": 223, "ligand's_intrinsic_charge_e": -0.11, "ligand's_Bader_charge_e": -0.28, "electronic_energy_to_part_the_unrelaxed_fragments_kJ_per_mol": 267, "their_relaxation_afterwards_kJ_per_mol": {"the rest": -2, "the ligand": 0}}, "ceilings_on_the_rate": {"method": "A rough ceiling, as no path was searched: the equilibrium constant, times the rate at which the two products would rejoin if every collision of hard spheres 5 Å across did so, and at most kT/h. A barrier to rejoining, a change of spin or the need to line up makes the real rate lower, perhaps by powers of ten. It's the forward rate alone, in the high-pressure limit, so a small molecule at a reactor's pressure can be far slower, and a surface far faster. The rates aren't checked against measurements, and an error of 10 kJ/mol changes one 8-fold at 300 °C. The methods share their entropies, whose error can be tenfold too, and isn't in the spread.", "200 °C": {"log10_of_the_rate_per_s": {"ωB97M-V": -12.7, "PBE0-D3(BJ)": -10.7, "r²SCAN-D4": -10.4, "ωB97M(2)": -13.1, "CCSD(T)": -12.8}, "spread_across_methods_in_powers_of_ten": 2.6, "in_ωB97M-V": {"set_by": "the products' parting", "ΔH_kJ_per_mol": 269, "log10_of_the_prefactor_of_exp(−ΔH/RT)_per_s": 17.0}}, "300 °C": {"log10_of_the_rate_per_s": {"ωB97M-V": -7.5, "PBE0-D3(BJ)": -5.9, "r²SCAN-D4": -5.7, "ωB97M(2)": -7.9, "CCSD(T)": -7.6}, "spread_across_methods_in_powers_of_ten": 2.2, "in_ωB97M-V": {"set_by": "the products' parting", "ΔH_kJ_per_mol": 269, "log10_of_the_prefactor_of_exp(−ΔH/RT)_per_s": 17.0}}, "400 °C": {"log10_of_the_rate_per_s": {"ωB97M-V": -3.9, "PBE0-D3(BJ)": -2.6, "r²SCAN-D4": -2.4, "ωB97M(2)": -4.2, "CCSD(T)": -4.0}, "spread_across_methods_in_powers_of_ten": 1.8, "in_ωB97M-V": {"set_by": "the products' parting", "ΔH_kJ_per_mol": 270, "log10_of_the_prefactor_of_exp(−ΔH/RT)_per_s": 17.0}}}, "species": [{"species": "SnHI3", "name": "hydridotriiodotin", "formula": "HI3Sn", "spin": "singlet", "starts_relaxed": {"by the learned potential": 16, "by DFT, until clearly higher": 3}, "in_PBE0-D3(BJ)": {"bonds_to_the_centre": [{"ligand": "H", "count": 1, "distances_Å": {"Sn–H": 1.703}, "bond_order": 0.86, "relaxed_force_constant_N_per_m": 223, "ligand's_intrinsic_charge_e": -0.11}, {"ligand": "I", "count": 3, "distances_Å": {"Sn–I": 2.668}, "bond_order": 0.94, "relaxed_force_constant_N_per_m": 158, "ligand's_intrinsic_charge_e": -0.18}], "angles_degrees": {"H–Sn–I": [110], "I–Sn–I": [109]}, "centre's_charge_e": {"intrinsic": 0.66, "Bader": 1.37}, "dipole_moment_D": 1.0, "highest_filled_level_eV": -7.81, "orbital_gap_eV": 4.9, "zero_point_energy_kJ_per_mol": 22.8, "entropy_at_298_K_J_per_mol_K": 393, "strongest_harmonic_infrared_bands_[cm⁻¹,km/mol]": [[182, 2], [221, 68], [537, 198], [1946, 71]], "atoms_Å": "Sn 0.000 0.000 0.000; H 1.660 0.306 -0.228; I -1.074 -0.914 -2.264; I -1.254 2.247 0.704; I -0.335 -1.821 1.921"}}, {"species": "SnI3", "name": "tin triiodide", "formula": "I3Sn", "spin": "doublet", "⟨S²⟩_in_ωB97M-V": 0.76, "starts_relaxed": {"by the learned potential": 16, "by DFT, until clearly higher": 3}, "in_PBE0-D3(BJ)": {"bonds_to_the_centre": [{"ligand": "I", "count": 3, "distances_Å": {"Sn–I": 2.709}, "bond_order": 0.98, "relaxed_force_constant_N_per_m": 131, "ligand's_intrinsic_charge_e": -0.17}], "angles_degrees": {"I–Sn–I": [109]}, "centre's_charge_e": {"intrinsic": 0.5, "Bader": 1.05}, "centre's_intrinsic_spin_population": 0.46, "dipole_moment_D": 1.11, "highest_filled_level_eV": -6.89, "orbital_gap_eV": 2.1, "zero_point_energy_kJ_per_mol": 4.3, "entropy_at_298_K_J_per_mol_K": 397, "strongest_harmonic_infrared_bands_[cm⁻¹,km/mol]": [[164, 2], [205, 64]], "atoms_Å": "Sn 0.000 0.000 0.000; I 1.987 -1.442 -1.144; I 0.804 2.576 0.225; I -0.490 -0.985 2.475"}}, {"species": "H", "name": "hydrogen atom", "formula": "H", "smiles": "[H]", "spin": "doublet", "⟨S²⟩_in_ωB97M-V": 0.75}], "run_times": ["search over shapes, conformers and spins, with the learned potential OrbMol-v2, 2 runs (4 to 5 atoms): 11 to 18 s each on 4 vCPUs (AMD EPYC).", "PBE0-D3(BJ) relaxations and vibrations, in the DFT code (5 atoms): 377 s on 8 vCPUs (AMD EPYC).", "single points in four functionals, with PBE0's charges and bond orders, in the DFT code (5 atoms): 86 s on 8 vCPUs (AMD EPYC).", "PBE0-D3(BJ) relaxations and vibrations, in the DFT code, 2 runs (1 to 4 atoms): 4 to 1,297 s each on 4 vCPUs (AMD EPYC, Intel Xeon).", "single points in four functionals, with PBE0's charges and bond orders, in the DFT code, 2 runs (1 to 4 atoms): 7 to 166 s each on 4 vCPUs (AMD EPYC, Intel Xeon).", "PBE0 single points without and with spin–orbit coupling, in the DFT code, 3 runs (1 to 5 atoms): 3 to 72 s each on 4 vCPUs (AMD EPYC).", "CCSD(T) in a triple-zeta basis, and MP2 in a quadruple-zeta one, in the DFT code, 2 runs (4 to 5 atoms): 57 to 278 s each on 16 vCPUs (AMD EPYC).", "CCSD(T) in a triple-zeta basis, and MP2 in a quadruple-zeta one, in the DFT code (1 atoms): 2 s on 4 vCPUs (AMD EPYC).", "PBE0-D3(BJ) single points of the two unrelaxed fragments, in the DFT code (4 atoms): 32 s on 4 vCPUs (AMD EPYC)."]}